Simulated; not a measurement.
{"material": "amorphous SiO₂/largely crystalline HfO₂ with an oxide layer of 75% Ta and 25% Mo", "family": "dipole layers between amorphous silica and largely crystalline hafnia", "design": {"dopant": "Mo", "codopant": "Ta", "share": 75}, "added_cations_1e14_per_cm2": {"Mo": 1.81, "Ta": 5.44}, "method": "Learned potentials made this structure. NEP89 quenched the two films, and PET-MAD relaxed them, and then, with every mass set to 25 u, melted the middle of the stack at 5000 K, held it at 3200 K for 4.5 ps, cooled it to 1400 K in 9 ps and then to 100 K, and relaxed it. r²SCAN at 500 eV (PAW, Γ point, dipole correction) then relaxed it for up to 12 steps, towards 0.12 eV/Å. Atoms tagged 0 stayed where the potentials put them, and those tagged 2 moved as one body. The undoped stacks' and crystalline oxides' values were calculated beforehand in the DFT code, with the same PAW files. A threshold shift is the vacuum step of a blank, which is the same stack with a layer of HfO₂, less this stack's.", "check_against_measurements": "This method missed its check: for six elements, differences between mean shifts were 0.32 V off, where 0.25 was allowed and predicting no change gives 0.44. That supports a large change's direction, and not its size. The other quantities are unchecked. No measured shift was compared for Mo.", "limits": "There is no silicon channel, gate metal or fixed charge, and the layer was put at the interface by hand. The potentials have no explicit long-range electrostatics. PET-MAD's energies favour large dipoles more than r²SCAN's do, so it probably exaggerates differences between layers. The slab's free faces can set its gap. The melt's height is fixed by an assumed volume for each oxide, which the added thickness mostly repeats.", "note": "This is one small glass. Its step scatters from glass to glass by 0.6 to 1.2 V, depending on the layer, so only the mean of many is a prediction. A state's shares are as the DFT code divides it among the atoms, and another division would give other shares.", "zero_of_the_shifts": "The blank only adds HfO₂ to HfO₂, which should shift nothing, yet its vacuum step lies 0.26 ± 0.05 V from that of the stack with no layer, for an unknown cause. So the zero of these shifts is unsure by about that much, and those from the blank were mostly more negative than the measured ones.", "threshold_shift_of_all_cells_V": {"mean": -0.332, "standard_error": 0.071, "cells": 123, "mean_from_the_stack_with_no_layer": -0.061}, "r2SCAN": {"vacuum_step_hafnia_less_silica_eV": -0.815, "slab_gap_eV": 2.341, "highest_filled_state_shares": {"O": 0.94, "Si": 0.0, "Hf": 0.06, "Ta": 0.0, "Mo": 0.0}, "lowest_empty_state_shares": {"O": 0.38, "Si": 0.0, "Hf": 0.04, "Ta": 0.02, "Mo": 0.56}, "threshold_shift_V": -0.793, "largest_force_left_eV_per_angstrom": 0.062, "dopants": {"Mo": {"effective_coordination_number": 4.44, "oxygen_bond_angstrom": 1.813, "share_of_its_oxygens_on_Si": 0.0, "share_of_its_oxygens_on_Hf": 0.7}, "Ta": {"effective_coordination_number": 5.2, "oxygen_bond_angstrom": 1.938, "share_of_its_oxygens_on_Si": 0.12, "share_of_its_oxygens_on_Hf": 0.54}}, "Si_O_Si_bridges": 46, "oxygens_on_one_Si": 4, "O_O_bonds": 0}, "structure_from_the_learned_potentials": {"cell_angstrom": [10.5, 10.5, 30.0], "elements": "O O O Si O Si O Si O O O Si Si O Si O Si O O Si O O O Si Si O O O Si Si O Si O Si O Si O Si O Si O O Si O Si O O O O Si O O O O O O O O O O Si O Si O Si O O O O O Si O Hf Hf O Hf O O O O O O Hf O Hf Hf O Hf O Hf O O O O O Hf Hf Hf O O Hf O Hf O O O O Hf Hf O O O Hf O O O Hf O O Hf O O O Hf O O O O O O Hf O Hf O O O Hf O O Hf O O Hf O O Ta O O Mo Ta O O O O O O O O O O O O Ta O O O O O Ta Mo Ta O Ta", "tags": "11101001101000111110100100000011100101010110010010110101001111001000111022211212212212111122111211121212112121212212112221222121211121221212122111111111111111111111111111111", "positions_angstrom": [[2.431, 5.787, 9.881], [4.11, 1.88, 11.879], [4.475, 0.318, 9.812], [3.048, 6.274, 8.478], [5.798, 6.0, 9.93], [3.704, 4.766, 6.013], [3.866, 1.414, 7.523], [4.44, 0.333, 11.443], [0.609, 8.756, 12.023], [5.513, 8.206, 5.398], [6.738, 5.014, 12.162], [8.765, 9.824, 6.331], [5.03, 0.634, 8.34], [2.208, 0.648, 5.574], [2.181, 8.861, 11.501], [5.874, 10.154, 11.896], [5.666, 7.317, 9.025], [8.338, 8.859, 11.596], [8.525, 1.667, 9.872], [8.962, 6.721, 6.522], [3.423, 4.625, 11.977], [8.94, 5.704, 7.802], [10.147, 10.12, 5.486], [2.463, 5.859, 11.484], [7.987, 1.631, 8.317], [7.657, 6.452, 5.551], [0.04, 3.918, 8.959], [5.44, 9.821, 7.448], [5.764, 9.775, 5.841], [8.961, 4.293, 8.598], [3.234, 9.944, 12.098], [6.712, 8.795, 11.506], [0.94, 1.296, 9.208], [3.611, 1.467, 5.923], [2.461, 5.691, 5.41], [6.956, 6.228, 13.22], [8.666, 0.412, 7.52], [9.291, 1.896, 11.285], [1.766, 6.825, 7.657], [0.923, 10.168, 9.122], [6.324, 6.992, 7.595], [7.923, 4.413, 9.871], [3.842, 3.288, 11.082], [6.371, 1.542, 8.39], [6.106, 6.777, 5.99], [9.802, 0.478, 11.844], [8.414, 3.063, 7.668], [5.112, 5.533, 5.587], [2.858, 7.404, 11.82], [1.471, 6.856, 6.048], [6.307, 8.487, 9.944], [2.063, 9.353, 9.952], [4.819, 0.511, 5.246], [0.98, 5.656, 12.165], [8.879, 8.308, 6.927], [5.314, 3.577, 10.423], [3.632, 4.993, 7.633], [3.628, 3.132, 5.6], [10.044, 9.536, 9.714], [0.144, 2.799, 11.187], [9.795, 9.477, 11.317], [6.373, 7.594, 12.541], [1.202, 9.896, 5.993], [1.726, 8.403, 5.513], [6.481, 4.71, 10.594], [1.096, 9.805, 7.597], [4.09, 7.516, 8.676], [7.354, 10.024, 5.514], [10.104, 3.926, 14.076], [2.558, 3.112, 10.061], [0.973, 2.82, 9.797], [10.402, 6.494, 5.78], [4.102, 9.421, 24.32], [9.358, 9.416, 24.332], [5.248, 0.668, 24.754], [5.467, 0.726, 19.215], [1.399, 2.278, 19.129], [0.322, 2.416, 22.935], [1.081, 4.826, 17.611], [5.574, 5.92, 22.935], [5.244, 4.17, 24.749], [1.681, 7.677, 21.072], [4.098, 5.917, 24.319], [8.104, 2.416, 22.749], [5.593, 4.166, 19.434], [1.439, 0.668, 23.217], [4.235, 4.24, 20.956], [3.126, 9.324, 20.621], [4.338, 2.566, 19.134], [8.304, 5.668, 20.68], [0.325, 9.417, 22.937], [8.099, 5.919, 22.748], [4.099, 0.615, 20.712], [9.42, 4.06, 20.672], [1.777, 4.251, 21.048], [1.434, 7.666, 23.213], [7.747, 2.833, 17.174], [2.93, 2.554, 20.592], [9.037, 4.181, 17.837], [2.808, 0.672, 24.693], [4.258, 9.426, 16.737], [0.001, 7.662, 24.747], [3.038, 5.88, 20.597], [5.244, 7.668, 24.75], [6.903, 4.074, 21.093], [6.917, 0.702, 21.075], [8.062, 0.668, 24.71], [5.703, 7.602, 19.33], [4.099, 2.417, 24.322], [0.805, 6.334, 15.097], [2.847, 5.914, 22.73], [9.494, 0.692, 20.955], [1.435, 4.166, 23.215], [2.853, 9.428, 22.732], [9.72, 9.308, 19.434], [5.579, 9.421, 22.94], [8.345, 2.413, 20.616], [6.963, 5.91, 19.235], [2.804, 4.169, 24.688], [9.356, 2.413, 24.332], [0.319, 5.915, 22.932], [8.099, 0.398, 14.201], [8.059, 7.668, 24.705], [6.69, 4.168, 23.231], [0.001, 4.165, 24.749], [9.846, 6.858, 20.125], [2.852, 2.415, 22.731], [4.973, 0.646, 17.351], [2.805, 7.67, 24.682], [1.609, 0.67, 21.049], [8.081, 9.552, 20.655], [2.837, 10.439, 15.65], [9.353, 5.914, 24.331], [8.399, 8.629, 15.9], [8.058, 4.167, 24.705], [8.108, 9.425, 22.749], [5.374, 5.791, 16.404], [0.005, 0.665, 24.752], [4.45, 5.806, 18.942], [6.694, 0.669, 23.234], [7.17, 7.704, 21.066], [5.578, 2.418, 22.941], [6.689, 7.669, 23.232], [9.654, 2.381, 16.262], [2.044, 6.675, 18.861], [1.274, 0.888, 15.903], [7.636, 0.665, 16.954], [8.447, 2.538, 12.491], [7.441, 9.996, 15.628], [1.935, 6.368, 16.744], [0.182, 1.053, 14.375], [5.533, 7.59, 17.222], [7.51, 2.91, 15.139], [6.751, 9.447, 19.173], [2.749, 8.007, 16.649], [1.624, 9.447, 19.217], [0.175, 7.498, 17.547], [4.308, 7.614, 20.851], [6.13, 4.182, 17.278], [8.617, 6.332, 13.418], [9.474, 1.908, 18.858], [6.246, 5.97, 14.636], [0.225, 3.201, 17.728], [1.683, 2.599, 16.433], [6.901, 2.392, 19.071], [4.26, 9.22, 18.873], [0.476, 0.311, 17.478], [3.448, 5.46, 16.115], [10.351, 5.647, 13.675], [0.537, 7.815, 19.213], [0.343, 0.568, 19.517], [5.746, 9.475, 15.306], [9.002, 2.177, 14.313]]}, "structure_after_r2SCAN": {"cell_angstrom": [10.5, 10.5, 30.0], "elements": "O O O Si O Si O Si O O O Si Si O Si O Si O O Si O O O Si Si O O O Si Si O Si O Si O Si O Si O Si O O Si O Si O O O O Si O O O O O O O O O O Si O Si O Si O O O O O Si O Hf Hf O Hf O O O O O O Hf O Hf Hf O Hf O Hf O O O O O Hf Hf Hf O O Hf O Hf O O O O Hf Hf O O O Hf O O O Hf O O Hf O O O Hf O O O O O O Hf O Hf O O O Hf O O Hf O O Hf O O Ta O O Mo Ta O O O O O O O O O O O O Ta O O O O O Ta Mo Ta O Ta", "tags": "11101001101000111110100100000011100101010110010010110101001111001000111022211212212212111122111211121212112121212212112221222121211121221212122111111111111111111111111111111", "positions_angstrom": [[2.427, 5.786, 9.879], [4.096, 1.89, 11.885], [4.456, 0.331, 9.804], [3.048, 6.274, 8.478], [5.804, 6.005, 9.92], [3.704, 4.766, 6.013], [3.866, 1.414, 7.523], [4.433, 0.352, 11.436], [0.597, 8.785, 12.018], [5.513, 8.206, 5.398], [6.702, 5.052, 12.169], [8.765, 9.824, 6.331], [5.03, 0.634, 8.34], [2.208, 0.648, 5.574], [2.171, 8.865, 11.496], [5.878, 10.192, 11.866], [5.665, 7.32, 9.022], [8.32, 8.864, 11.568], [8.524, 1.652, 9.857], [8.962, 6.721, 6.522], [3.398, 4.638, 11.984], [8.94, 5.704, 7.802], [10.147, 10.12, 5.486], [2.419, 5.86, 11.488], [7.987, 1.631, 8.317], [7.657, 6.452, 5.551], [0.04, 3.918, 8.959], [5.44, 9.821, 7.448], [5.764, 9.775, 5.841], [8.961, 4.293, 8.598], [3.236, 9.944, 12.081], [6.697, 8.827, 11.473], [0.945, 1.299, 9.208], [3.611, 1.467, 5.923], [2.461, 5.691, 5.41], [6.879, 6.292, 13.21], [8.666, 0.412, 7.52], [9.252, 1.899, 11.282], [1.766, 6.825, 7.657], [0.924, 10.172, 9.122], [6.324, 6.992, 7.595], [7.918, 4.415, 9.874], [3.829, 3.303, 11.098], [6.371, 1.542, 8.39], [6.106, 6.777, 5.99], [9.754, 0.486, 11.849], [8.414, 3.063, 7.668], [5.112, 5.533, 5.587], [2.831, 7.404, 11.814], [1.471, 6.856, 6.048], [6.302, 8.51, 9.912], [2.059, 9.348, 9.945], [4.819, 0.511, 5.246], [0.936, 5.659, 12.158], [8.879, 8.308, 6.927], [5.298, 3.594, 10.434], [3.632, 4.993, 7.633], [3.628, 3.132, 5.6], [10.04, 9.553, 9.708], [0.112, 2.789, 11.187], [9.778, 9.492, 11.309], [6.304, 7.639, 12.494], [1.202, 9.896, 5.993], [1.726, 8.403, 5.513], [6.474, 4.718, 10.602], [1.096, 9.805, 7.597], [4.09, 7.516, 8.676], [7.354, 10.024, 5.514], [9.906, 3.995, 14.047], [2.54, 3.112, 10.087], [0.959, 2.818, 9.809], [10.402, 6.494, 5.78], [3.751, 9.618, 24.288], [9.008, 9.613, 24.3], [4.898, 0.865, 24.722], [5.154, 0.908, 19.217], [1.11, 2.466, 19.106], [-0.028, 2.613, 22.903], [0.878, 5.003, 17.659], [5.223, 6.117, 22.903], [4.894, 4.368, 24.717], [1.326, 7.874, 21.036], [3.747, 6.114, 24.287], [7.754, 2.613, 22.717], [5.278, 4.343, 19.38], [1.089, 0.865, 23.185], [3.908, 4.417, 20.91], [2.79, 9.51, 20.591], [4.036, 2.731, 19.113], [7.957, 5.888, 20.649], [-0.026, 9.615, 22.905], [7.749, 6.117, 22.716], [3.754, 0.801, 20.695], [9.072, 4.283, 20.591], [1.444, 4.45, 21.013], [1.084, 7.864, 23.181], [7.502, 2.976, 17.128], [2.613, 2.746, 20.566], [8.798, 4.374, 17.639], [2.458, 0.87, 24.66], [3.988, 9.622, 16.713], [-0.349, 7.859, 24.715], [2.716, 6.06, 20.572], [4.893, 7.865, 24.718], [6.56, 4.275, 21.05], [6.576, 0.894, 21.034], [7.712, 0.865, 24.678], [5.377, 7.786, 19.314], [3.748, 2.614, 24.29], [0.63, 6.409, 15.096], [2.497, 6.112, 22.698], [9.144, 0.904, 20.909], [1.085, 4.363, 23.182], [2.502, 9.626, 22.7], [9.414, 9.508, 19.418], [5.229, 9.618, 22.908], [8.02, 2.633, 20.587], [6.657, 6.108, 19.168], [2.454, 4.366, 24.656], [9.006, 2.611, 24.3], [-0.031, 6.112, 22.9], [7.893, 0.478, 14.189], [7.708, 7.866, 24.673], [6.339, 4.366, 23.199], [-0.349, 4.362, 24.717], [9.493, 7.07, 20.087], [2.501, 2.613, 22.699], [4.739, 0.82, 17.327], [2.455, 7.867, 24.65], [1.259, 0.866, 21.023], [7.756, 9.744, 20.618], [2.565, 10.668, 15.67], [9.003, 6.111, 24.299], [8.078, 8.719, 15.922], [7.708, 4.364, 24.673], [7.758, 9.623, 22.717], [5.188, 5.977, 16.36], [-0.345, 0.862, 24.72], [4.148, 5.995, 18.933], [6.343, 0.866, 23.202], [6.821, 7.896, 21.03], [5.228, 2.615, 22.909], [6.338, 7.866, 23.2], [9.436, 2.464, 16.216], [1.794, 6.933, 18.84], [0.988, 1.092, 15.892], [7.41, 0.796, 16.934], [8.33, 2.559, 12.412], [7.181, 10.122, 15.622], [1.716, 6.549, 16.757], [-0.045, 1.179, 14.32], [5.245, 7.774, 17.198], [7.283, 3.022, 15.09], [6.451, 9.63, 19.141], [2.453, 8.216, 16.608], [1.297, 9.645, 19.19], [-0.101, 7.65, 17.53], [3.968, 7.806, 20.834], [5.876, 4.35, 17.242], [8.527, 6.437, 13.404], [9.182, 2.159, 18.818], [6.12, 6.076, 14.61], [-0.019, 3.387, 17.671], [1.425, 2.816, 16.382], [6.613, 2.579, 19.022], [3.95, 9.418, 18.856], [0.197, 0.518, 17.47], [3.254, 5.682, 16.112], [10.244, 5.702, 13.643], [0.226, 8.005, 19.197], [0.012, 0.769, 19.494], [5.471, 9.658, 15.271], [8.779, 2.268, 14.277]]}, "run_times": ["melt and quench of 2 cells with the learned potential PET-MAD, 64 runs (173 atoms): 2,261 to 5,002 s each on 4 vCPUs (AMD EPYC, Intel Xeon).", "r²SCAN relaxation, 128 runs (173 atoms): 143 to 1,154 s each on 16 vCPUs (AMD EPYC, Intel Xeon).", "HSE06 single point, 4 runs (173 atoms): 465 to 1,065 s each on 16 vCPUs (AMD EPYC, Intel Xeon)."]}